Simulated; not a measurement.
{"formula": "Cs4GeBr6", "space_group": "R-3c", "property": "spin–orbit splittings at the band edges", "method": {"name": "r²SCAN with spin–orbit coupling", "program": "dft", "known_error": "In our tests on 11 semiconductors with no atom heavier than tellurium, r²SCAN's split-off energies were typically 5% under the measured ones (in Carrier and Wei, arXiv:cond-mat/0403409), while its gaps are usually too narrow, and its spin splittings have had only one test against measurement (Sakano et al., arXiv:1205.3005)."}, "notes": ["The bands, and so the gap, were made self-consistent with spin–orbit coupling, with no atom moved.", "The crystal has an inversion, which with time reversal keeps every level twofold, so no band's spins are split.", "The remaining notes are on the crystal's structure and ground state.", "The gap of a halide in r²SCAN+rVV10 is typically 25 to 35% too narrow, by our tests."], "values": {"r²SCAN_gap_without_the_coupling_eV": 3.79, "r²SCAN_gap_with_the_coupling_eV": 3.76, "valence_top_at": "Γ", "conduction_bottom_at": "Γ", "valence_spin_splitting_meV": 0, "valence_spin_splitting_coefficient_α_eV_Å": 0, "conduction_spin_splitting_meV": 0, "conduction_spin_splitting_coefficient_α_eV_Å": 0}, "structure": {"cell": {"a": 13.378, "c": 17.118}, "sites": [["Cs", "6a", 0, 0, 0.25], ["Cs", "18e", 0.3711, 0, 0.25], ["Ge", "6b", 0, 0, 0], ["Br", "36f", 0.0248, 0.1851, 0.4039]], "relaxed_in": "r²SCAN+rVV10", "starting_structure": "a guess, made by putting other elements into another crystal's structure, and relaxing or resizing it with learned potentials"}, "ground_state": {"method": "r²SCAN+rVV10", "program": "dft", "energy_above_hull_meV_per_atom": 18, "magnetic_order": "none"}, "notes_on_the_results": {"notes": ["Without the coupling, neither edge is a threefold level that lies clear of the other bands, so no split-off energy is given."]}, "run_times": {"this_property": ["r²SCAN single point, 2 runs (22 atoms): 12 s (3×3×3 k-mesh) and 28 s (54 k-points) on 4 vCPUs (Intel Xeon).", "r²SCAN single point with band energies (22 atoms, 3×3×3 k-mesh, bands at 24 k-points): 23 s on 16 vCPUs (Intel Xeon).", "r²SCAN single point with band energies (22 atoms, 3×3×3 k-mesh, bands at 3 k-points): 18 s on 4 vCPUs (Intel Xeon).", "r²SCAN+SOC single point with band energies (22 atoms, 3×3×3 k-mesh, with a search for the band edges over many further k-points): 22 s on 16 vCPUs (Intel Xeon).", "Together these used 16 vCPU-minutes."]}}